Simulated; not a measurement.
{"formula": "SbTeAt", "space_group": "C2/m", "property": "Mössbauer parameters", "of": {"nucleus": "121Sb"}, "method": {"name": "r²SCAN+rVV10", "program": "dft", "known_error": "In our tests its isomer shifts missed 16 measured ones by 0.5 mm/s on average, and its quadrupole couplings missed 83 measured ones of various elements, three of them Sb's, by 10% in the median."}, "notes": ["The parameters are for atoms at rest. Velocities are for the γ ray of 37.13 keV. The coupling is eQVzz, for the ground level's tabulated quadrupole moment Q of −543 mb (Stone, IAEA, INDC(NDS)-0833, 2021).", "The isomer shift is against InSb, from the density at the nucleus by a straight line that is fitted to the measured shifts of 16 sites. In our tests that line put InSb itself at +0.47 mm/s, and not at zero. How well it ranks similar crystals hasn't been tested.", "Spin–orbit coupling is left out, which can move the gradients at and beside Sb, Te and At. In our tests it moved some heavy elements' by next to nothing, and Bi's in Bi₂Se₃ by over half.", "The remaining notes are on the crystal's structure and ground state.", "Nearly all the compounds of At from which the hull is built are copies of like elements' compounds, so a missing competing phase is likelier than usual.", "Spin–orbit coupling, left out unless a result names it, is strong in At. In our r²SCAN tests it raised four astatides' formation energies by 0.2 eV per At atom, lowered KAtF₄'s by as much, and narrowed the astatides' gaps by up to 0.9 eV.", "The ground state's two gaps alone don't show whether spin–orbit coupling has inverted the bands.", "Without spin–orbit coupling, a narrow gap in r²SCAN+rVV10 of a compound of Sb, Te, Hg or Tl can be too wide as well as too narrow.", "With spin–orbit coupling a gap in r²SCAN+rVV10 is usually too narrow, unless the bands are inverted, so it needn't be nearer the real one than the gap without."], "values": {"sites": {"Sb": {"isomer_shift_mm_per_s": -5.73, "quadrupole_coupling_mm_per_s": 6.29, "Vzz_1e21_V_per_m2": -14.3, "asymmetry": 0.11, "Vzz_axis": "at 17° to its shortest bond (to Te)"}}}, "structure": {"cell": {"a": 14.016, "b": 4.291, "c": 9.506, "beta": 129.27}, "sites": [["Sb", "4i", 0.1331, 0, 0.258], ["Te", "4i", 0.1768, 0, 0.5931], ["At", "4i", 0.4153, 0, 0.1334]], "relaxed_in": "r²SCAN+rVV10", "starting_structure": "a guess, made by putting other elements into another crystal's structure, with its cell estimated from like compounds, by learned potentials and a fit to DFT's volumes"}, "ground_state": {"method": "r²SCAN+rVV10", "program": "dft", "energy_above_hull_meV_per_atom": 0, "magnetic_order": "none"}, "notes_on_the_results": {"notes": ["By Löwdin's projections, Sb's valence shell holds 1.92 s and 2.73 p electrons, of which the p orbital along the axis of Vzz holds 0.98 electrons, and the two across it 0.88 each on average. These counts move charge from anions to cations, so they compare only between sites with like neighbours, and to about 0.03 electron. In our tests an imbalance of under 0.2 electron followed the gradient poorly. In a few test crystals an s electron was worth about −19 mm/s of shift, and a p electron +1."]}, "run_times": {"this_property": ["r²SCAN+rVV10 single point with electric field gradients (6 atoms, 200 k-points): 21 s on 4 vCPUs (Intel Xeon).", "r²SCAN+rVV10 single point (6 atoms, 200 k-points): 49 s on 4 vCPUs (Intel Xeon).", "Together these used 4.7 vCPU-minutes."]}}